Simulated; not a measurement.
{"formula": "Zr10GaSb6", "space_group": "P-31m", "property": "optical response and colour of a metal", "method": {"name": "r²SCAN", "program": "dft", "known_error": "In our tests on 21 metals, its reflectance near 633 nm missed the measured one by 4 percentage points in the median, but by 19 to 28 in copper, TiN and AuAl₂, and in an earlier test by 38 in VN."}, "notes": ["The spectrum is that of independent particles, without local fields or spin–orbit coupling. The free electrons' damping isn't calculated, but taken as 0.1 eV. The transitions between bands are smeared by 0.1 eV, and their lifetimes, which would smooth peaks and dips, are left out.", "A reflectance is a flat surface's at normal incidence, and the colour is that of its mirror reflection in daylight. They and ε are means over polarisations. The film is free-standing and has that mean ε, and the sunlight is AM1.5G. The sphere is far smaller than the wavelength, and a value for a range is a mean over photon energy.", "The lowest plasmon is taken as the first energy at which ε₁ rises through zero with an ε₂ under 2, or under 5 if that zero is sharp. The strongest peak of energy loss can lie far higher. Over 8 eV ε₁ often grazes zero, so the plasmon can be many eV wide, and another zero could have counted. Its energy hasn't been tested against measurement."], "structure": {"cell": {"a": 8.557, "c": 5.851}, "sites": [["Zr", "2c", "1/3", "2/3", 0], ["Zr", "2d", "1/3", "2/3", 0.5], ["Zr", "6k", 0.2596, 0, 0.2628], ["Ga", "1a", 0, 0, 0], ["Sb", "6k", 0.387, 0, 0.7527]], "relaxed_in": "r²SCAN", "starting_structure": "a guess, made by putting other elements into another crystal's structure, and relaxing or resizing it with learned potentials"}, "values": {"unscreened_plasma_energy_of_free_electrons_eV": 2.47, "least_unscreened_plasma_energy_over_polarisations_eV": 1.86, "polarisation_of_plasmon_and_onset": "along c", "lowest_plasmon_eV": 17.29, "interband_onset_eV": null, "reflectance_percent": {"450 nm": 45, "550 nm": 49, "633 nm": 52, "650 nm": 52}, "permittivity_at_633_nm": {"ε1": 0.64, "ε2": 18}, "interband_ε2": {"0.5 eV": 73, "0.75 eV": 44, "1 eV": 38, "1.25 eV": 28, "1.5 eV": 24, "2 eV": 18, "3 eV": 13, "5 eV": 11}, "colour_CIELAB": {"L*": 75, "a*": 2, "b*": 4, "C*": 5}, "sunlight_absorbed_by_an_opaque_piece_percent": 46, "daylight_through_a_10_nm_film_percent": 28, "width_of_hyperbolic_range_eV": 0.0, "absorption_of_a_small_sphere_in_water_um2_per_um3": {"400 to 700 nm": 16, "700 to 1350 nm": 5.3}, "mean_interband_ε2_from_800_to_2500_nm": 38}, "ground_state": {"method": "r²SCAN", "program": "dft", "energy_above_hull_meV_per_atom": 1, "magnetic_order": "none"}, "notes_on_the_results": {"notes": ["The free electrons' plasma energy is 2.47 eV (1.9 across c and 3.4 along c). The plasmon is given for light polarised along c, where the crystal conducts best. That polarisation's ε₁ first rises through zero at 2.05 eV, but with an ε₂ of 16 that is too damped to count as a plasmon. The lowest zero that is sharp, or has little loss, is the plasmon at 17.29 eV.", "For light polarised along c, the ε₂ of the transitions between bands is already over 1 at 0.3 eV, the lowest energy that is looked at, so no onset is given. A clear window, in which it stays under 1 just above the plasmon, is looked for only where the plasmon lies under 5 eV.", "At 633 nm, by axis, ε is 1.7 + 19i across c and −1.4 + 17i along c.", "The absorption of a small sphere of it in water has no strong, clear peak between 0.5 and 5 eV, but rises to 40 μm² per μm³ by 5 eV. The sphere's plasmon needs ε₁ near −3.5 and a small ε₂.", "From 4.52 eV to 5.68 eV, ε₁ is negative for one polarisation and positive for another, and that is the widest of several such stretches. But to count as hyperbolic it has to be larger in size than ε₂ in both, and no such range is 0.05 eV wide. Within that stretch it comes nearest at 4.88 eV, where ε is 2.4 + 11i across c and −1.6 + 11i along c."]}, "run_times": {"this_property": ["r²SCAN single point with independent-particle optics (17 atoms, 200 k-points, 267 bands, k·p interpolation between the k-points): 3.4 min on 4 vCPUs (AMD EPYC)."]}}